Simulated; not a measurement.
{"title": "I* + H* → HI(g), at two top atoms that face each other across a trough (Si–I and Si–H) on otherwise H-covered Si(110)", "sort": "recombinative desorption", "process": "epitaxy on Si from the vapour, or its doping, pretreatment or contamination", "equation": "I* + H* → HI(g)", "surface": "H-covered Si(110): unreconstructed. Each dangling bond bears H, except at the reacting site. The site is two top atoms that face each other across a trough (Si and Si), of which the first bears I and the second H. In the equation, * marks a group on the surface.", "series": [{"series": "recombinative desorption, as the reaction changes (crystal: Si; face: (110); cover of the other sites: H; site: two top atoms that face each other across a trough)", "what_changes": "the reaction", "here": "I* + H* → HI(g), at two top atoms that face each other across a trough (Si–I and Si–H)"}, {"series": "recombinative desorption, as the site changes (reaction: I* + H* → HI(g); crystal: Si; face: (110); cover of the other sites: H)", "what_changes": "the site", "here": "at two top atoms that face each other across a trough (Si–I and Si–H)"}, {"series": "recombinative desorption, as the crystal changes (reaction: I* + H* → HI(g); face: (110); cover of the other sites: H; site: two top atoms that face each other across a trough)", "what_changes": "the crystal", "here": "Si, at two top atoms that face each other across a trough (Si–I and Si–H)"}, {"series": "recombinative desorption, as the site's atoms change (reaction: I* + H* → HI(g); crystal: Si; face: (110); cover of the other sites: H; site: two top atoms that face each other across a trough)", "what_changes": "the site's atoms", "here": "at two top atoms that face each other across a trough (Si–I and Si–H)"}], "method": {"slab": "The slab has 5 atomic layers, and was built at the bulk's r²SCAN+rVV10 lattice constants. Its lowest layer is held, as is the underside's ending of H. The top's reconstruction and cover were chosen, and weren't tested against others. For this record DFT relaxed all but the 24 held atoms of the slab's 84 (Si₆₀H₂₃I), in a periodic cell of 11.53 by 10.87 Å at 90° (1.25 nm²) that is 25 Å high.", "dft": "Plane-wave PAW DFT in our DFT code, with a cutoff of 510 eV (around which the plane waves fade out), a 2×2 mesh of k-points shifted from Γ by 0.5 and 0.5 of a step, Gaussian smearing of 0.02 eV and a dipole correction. Each gas is one molecule in a box, at the same cutoff. Structures were converged on r²SCAN+rVV10's own forces, to 0.03 eV/Å unless a doubt says otherwise, by our optimiser, in which a learned potential only chooses the next point. Each energy is then a single point with a search for lower electronic states, magnetic ones included. The values in HSE06-D3(BJ), rev-vdW-DF2 and RPBE are such single points on r²SCAN+rVV10's structures, and not those methods' own minima or saddles. RPBE has no dispersion term, so can put a state that dispersion binds, as it does a large adsorbed molecule, far too high.", "search": "Paths were searched with the potential PET-MAD (PET-MAD-S 1.6, learned from r²SCAN without spin), with D3(BJ) added. From 1 choice of reacting atoms it relaxed 80 poses with the bonds half made, tried to climb from 1 of them to saddles, and drove the bonds from 10 other starts, and found 10 paths, repeats included. One of the lowest paths was then tried in DFT. A lower path, or another reaction altogether, may exist.", "zero_point_terms": "They are harmonic, from the vibrations of 14 atoms at and around the reacting bonds, with all the others held. Each is for r²SCAN+rVV10's own states, and needn't suit a method whose value is between others."}, "known_errors": ["This sort of step missed our check against measurements. Against 6 measured barriers to the desorption of H₂ from Si, Ge and diamond, and of HCl and HBr from Ge, with zero-point terms added and the lowest of our mechanisms for each, r²SCAN+rVV10 was off by 0.33 eV on average (15% of their mean size), and too high in 4. On the same structures the error was 0.34 eV (15%) in HSE06-D3(BJ), 0.43 eV (19%) in rev-vdW-DF2, 0.49 eV (21%) in RPBE. Of 8 differences over 0.3 eV between those cases, r²SCAN+rVV10 had the right sign in 8, and was off by 0.63 eV (39%) on average. Most of the references rest on desorption peaks with an assumed prefactor, and are uncertain by about 15%. The largest misses, on diamond, are each for one mechanism. ", "In 94 random steps of this kind, a second search with two to four times the tries found a path more than 0.1 eV lower, or one with no barrier, in 6, where barriers averaged 1.0 eV. Six slower ones hadn't ended, and neither search can find a mechanism that wasn't among its routes.", "On our structures, mostly of non-metals, VASP's single points repeated 133 of r²SCAN+rVV10's barriers to 0.008 eV on average (1% of their mean size), and 159 reaction energies to 0.012 eV (1%). A finer k-mesh moved such values by under 0.01 eV on average (under 1%), and by 0.17 eV at most.", "Energies are electronic ones, extrapolated to no smearing, with no zero-point, thermal or entropy terms and no spin–orbit coupling. They hold for this slab and coverage, and the slab's size wasn't varied for this case."], "reacting_bonds": {"site_and_mechanism": "the two groups join and leave", "bonds_to_form": ["I83–H84"], "bonds_to_break": ["Si8–H84"], "bonds_free_to_break_or_stay": ["Si5–I83"]}, "outcome": "No saddle was found. The atoms were dragged into the product's bonding, and fell out of it when they were let go. So as far as it was followed, the step needs only the rise to the products apart. The rest of the way to the gas wasn't calculated.", "values": [{"quantity": "rise with no saddle", "definition": "The energy of the products apart less that of the surface before the step. r²SCAN+rVV10 found no saddle on the way. The other methods didn't test for one.", "eV": {"r²SCAN+rVV10": 3.17, "HSE06-D3(BJ)": 3.32, "rev-vdW-DF2": 3.11, "RPBE": 2.57}, "agreement": "The slab's 3 methods with dispersion span 0.21 eV, or 7% of r²SCAN+rVV10's value.", "zero_point_term_to_add_eV": {"r²SCAN+rVV10": -0.1}}, {"quantity": "reaction energy", "definition": "The energy of the products apart less that of the surface before the step. It's negative where the step releases energy. The surface after is the lowest of 3 relaxed forms.", "eV": {"r²SCAN+rVV10": 3.17, "HSE06-D3(BJ)": 3.32, "rev-vdW-DF2": 3.11, "RPBE": 2.57}, "agreement": "The slab's 3 methods with dispersion agree on the sign, and span 0.21 eV, or 7% of r²SCAN+rVV10's value. RPBE, without dispersion, has the same sign as r²SCAN+rVV10.", "zero_point_term_to_add_eV": {"r²SCAN+rVV10": -0.1}}], "states": {"about": "All of these are r²SCAN+rVV10's, unless a key names another method. An atom's number is its place in the cell, and a bonded neighbour is any atom within about 1.3 times the sum of the covalent radii, which at a saddle can be a mere contact. Energies count from the surface before the step, with any arriving gas far away. Stiff vibrations are the harmonic ones above 1300 cm⁻¹, of the atoms around the reacting bonds alone. Bader's charges are left out where their basins were doubtful, and on a slab with covalent bonds between like atoms, where their signs can mislead. Löwdin's are on another scale, and are too positive by the electrons that their orbitals miss, as their mean shows. Atoms' moments are Hirshfeld's. A slab's gap and edges are those of the whole thin slab at its k-points, surface states and underside included, so they aren't the material's own. Those points omit Γ, so they can overstate even the slab's gap, and serve only to compare states. Where a molecule has no bound empty level, its LUMO is a state of its box. The dipole is the whole cell's, and is positive where its positive end is on top.", "in_order": [{"state": "the surface before the step", "is": "a minimum", "energy_eV": 0.0, "lengths_Å": {"I83–H84": 3.15, "Si8–H84": 1.49, "Si5–I83": 2.49}, "stiff_vibrations_per_cm": [2149, 2150, 2157, 2161, 2180], "bonded_neighbours_Å": {"Si5": "Si2 2.34, Si3 2.34, Si17 2.36, I83 2.49", "Si8": "H84 1.49, Si10 2.34, Si11 2.35, Si20 2.35", "I83": "Si5 2.49", "H84": "Si8 1.49"}, "loewdin_charges_e": {"Si5": 0.18, "Si8": 0.14, "I83": -0.11, "H84": -0.04, "mean of all atoms": 0.04}, "gap_eV": {"r²SCAN+rVV10": 2.06, "HSE06-D3(BJ)": 2.5}, "band_edges_from_the_vacuum_eV": {"r²SCAN+rVV10": {"highest_filled": -5.45, "lowest_empty": -3.39}, "HSE06-D3(BJ)": {"highest_filled": -5.69, "lowest_empty": -3.2}}, "dipole_e_Å": -0.11}, {"state": "the path's start", "is": "a minimum", "energy_eV": 0.0, "lengths_Å": {"I83–H84": 3.15, "Si8–H84": 1.49, "Si5–I83": 2.49}}, {"state": "the path's end", "is": "no minimum, but the point to which the atoms were dragged", "energy_eV": 3.0, "lengths_Å": {"I83–H84": 1.62, "Si8–H84": 3.63, "Si5–I83": 4.24}}, {"state": "the surface after the step", "is": "a minimum", "stiff_vibrations_per_cm": [2148, 2149, 2152, 2157], "bonded_neighbours_Å": {"Si5": "Si17 2.33, Si2 2.33, Si3 2.33", "Si8": "Si11 2.33, Si20 2.33, Si10 2.33"}, "loewdin_charges_e": {"Si5": 0.02, "Si8": 0.02, "mean of all atoms": 0.04}, "moments_muB": {"cell": 0.0, "Si8": -0.57, "Si5": 0.57}, "gap_eV": {"r²SCAN+rVV10": 1.2, "HSE06-D3(BJ)": 1.54}, "band_edges_from_the_vacuum_eV": {"r²SCAN+rVV10": {"highest_filled": -5.09, "lowest_empty": -3.89}, "HSE06-D3(BJ)": {"highest_filled": -5.27, "lowest_empty": -3.74}}, "dipole_e_Å": -0.02}, {"state": "the leaving gas", "is": "a molecule of HI", "lengths_Å": {"I83–H84": 1.61}, "stiff_vibrations_per_cm": [2319], "bonded_neighbours_Å": {"I83": "H84 1.61", "H84": "I83 1.61"}, "loewdin_charges_e": {"I83": -0.04, "H84": 0.11, "mean of all atoms": 0.04}, "homo_lumo_gap_eV": {"r²SCAN+rVV10": 5.62, "HSE06-D3(BJ)": 6.2}}]}, "structures": {"about": "Positions in Å of the reacting groups and the atoms that hold them, with the vacuum along +z. The slab is periodic in its plane, so two bonded atoms may be printed a cell apart. The minima and saddles are r²SCAN+rVV10's.", "the path's start": "Si2 3.83 1.33 14.86; Si3 7.71 1.33 14.86; Si5 5.77 2.63 14.86; Si8 3.83 6.84 14.89; Si10 1.91 8.18 14.87; Si11 5.77 8.15 14.89; Si17 5.77 4.09 13.01; Si20 3.84 5.45 12.99; I83 5.77 3.75 17.08; H84 3.77 5.98 16.11", "the surface after the step": "Si2 3.84 1.38 14.89; Si3 7.69 1.38 14.89; Si5 5.76 2.69 14.82; Si8 3.85 6.82 14.83; Si10 1.93 8.13 14.89; Si11 5.77 8.14 14.89; Si17 5.77 4.09 12.96; Si20 3.84 5.43 12.96"}, "run_times": ["relaxations with the learned potential PET-MAD and D3(BJ) (84 atoms): 22 s on 8 vCPUs (AMD EPYC).", "search for the step's paths with the learned potential PET-MAD and D3(BJ) (84 atoms): 286 s on 16 vCPUs (AMD EPYC).", "r²SCAN+rVV10 relaxation in our DFT code, with the learned potential PET-MAD choosing the steps, 6 runs (82 to 84 atoms): 64 to 161 s each on 16 vCPUs (AMD EPYC, Intel Xeon).", "r²SCAN+rVV10 single point in our DFT code, with a search for lower electronic states, 9 runs (82 to 84 atoms): 73 to 199 s each on 16 vCPUs (AMD EPYC, Intel Xeon).", "r²SCAN+rVV10 search for saddles and their ends in our DFT code, with the learned potential PET-MAD choosing the steps (84 atoms): 1,296 s on 16 vCPUs (AMD EPYC).", "r²SCAN+rVV10 relaxation of a molecule in our DFT code, with the learned potential PET-MAD choosing the steps (2 atoms): 14 s on 8 vCPUs (AMD EPYC).", "r²SCAN+rVV10 single point of a molecule in our DFT code, with a search for lower electronic states (2 atoms): 18 s on 8 vCPUs (AMD EPYC 9755).", "rev-vdW-DF2 single point of a molecule in our DFT code, with a search for lower electronic states (2 atoms): 14 s on 8 vCPUs (AMD EPYC 9755).", "RPBE single point of a molecule in our DFT code, with a search for lower electronic states (2 atoms): 8 s on 8 vCPUs (AMD EPYC).", "HSE06-D3(BJ) single point of a molecule in our DFT code, with a search for lower electronic states (2 atoms): 15 s on 8 vCPUs (AMD EPYC).", "rev-vdW-DF2 single point in our DFT code, with a search for lower electronic states, 2 runs (82 to 84 atoms): 89 to 104 s each on 16 vCPUs (Intel Xeon).", "RPBE single point in our DFT code, with a search for lower electronic states, 2 runs (82 to 84 atoms): 67 s each on 16 vCPUs (AMD EPYC, Intel Xeon).", "HSE06-D3(BJ) single point in our DFT code, with a search for lower electronic states, 2 runs (82 to 84 atoms): 14 to 17 s each on one H100.", "r²SCAN+rVV10 force constants by finite differences in our DFT code, 2 runs (82 to 84 atoms): 1,068 to 1,788 s each on 16 vCPUs (AMD EPYC, Intel Xeon).", "r²SCAN+rVV10 force constants by finite differences in our DFT code (2 atoms): 27 s on 8 vCPUs (AMD EPYC)."]}